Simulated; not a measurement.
{"formula": "Cs2AgI3", "space_group": "Pnma", "property": "lattice thermal conductivity", "of": {"temperature_K": 300}, "method": {"name": "the phonons' Boltzmann equation with three-phonon, four-phonon and isotope scattering, and wave-like tunnelling between branches, on forces from r²SCAN+rVV10", "program": "The DFT code, phono3py 4.13 and FourPhonon 1.3, with our own scripts for the force constants", "known_error": "In our tests near 300 K, some in PBEsol, crystals that were too anharmonic for this method or had imaginary modes came out at 0.3 to 4 times the measured value."}, "notes": ["An element's sites are numbered in the order in which the structure lists them.", "Wavevectors q are in the reciprocal axes of the conventional cell.", "The values leave out spin–orbit coupling.", "The remaining notes are on the crystal's structure and ground state.", "r²SCAN+rVV10 puts Cu's and Ag's filled d levels too high, so such a compound's gap is typically 1 to 2 eV too narrow, and can close.", "With spin–orbit coupling a gap in r²SCAN+rVV10 is usually too narrow, so it needn't be nearer the real one than the gap without."], "caution": "Some of these results are doubtful; see the notes after them.", "values": {"conductivity_W_per_m_K": null}, "structure": {"cell": {"a": 14.504, "b": 4.909, "c": 15.224}, "sites": [["Cs", "4c", 0.0151, 0.25, 0.1773], ["Cs", "4c", 0.1783, 0.25, 0.5185], ["Ag", "4c", 0.2565, 0.25, 0.8082], ["I", "4c", 0.1314, 0.25, 0.9517], ["I", "4c", 0.2771, 0.25, 0.2132], ["I", "4c", 0.4435, 0.25, 0.8645]], "relaxed_in": "r²SCAN+rVV10", "starting_structure": "a measured one from the Crystallography Open Database"}, "ground_state": {"method": "r²SCAN+rVV10", "program": "dft", "energy_above_hull_meV_per_atom": 0, "magnetic_order": "none"}, "notes_on_the_results": {"notes": ["The conductivity isn't settled, since in displacements as large as thermal motion's at 300 K the cubic forces are 37.5% of the harmonic ones, and we trust force constants of the lattice at rest only up to 30%. Its phonons' widths are on average 6.7% of their frequencies. The fitted force constants give no imaginary phonon.", "The solution itself came to 0.38 W/(m K), as a mean over directions. That and the figures below may be far off, and count as no values. In our tests, crystals that were too anharmonic mostly came out at 0.4 to 0.9 times their measured conductivities, but CuI at 4 times. The force constants were fitted to the forces in 58 randomly displaced supercells, with Born charges found by perturbation theory with r²SCAN.", "By direction, the solution came to 0.40 W/(m K) along a, 0.42 along b and 0.31 along c.", "The heat capacity is 0.91 MJ/(m³ K). In displacements as large as classical thermal motion's, the cubic forces are 38% of the harmonic ones. The strongest bonds set that figure, which says little of a loosely held atom. Over all the modes, most of which carry little heat, the phonons' widths are on average 6.7% of their frequencies, and would be 4.3% without four-phonon scattering. Four-phonon collisions make 16% of the scattering of those that carry the heat.", "Half of the heat is carried by phonons below 17 cm⁻¹, and nine tenths below 52, in a spectrum that reaches 120. Half is carried by free paths of over 7.6 nm, in modes that hold 1.4% of the heat capacity. Half is carried by phonons that are faster than 0.86 km/s, and half by those that live longer than 9.3 ps. These medians follow whichever modes still carry the heat, so more scattering can raise them.", "By frequency, in steps of 10 cm⁻¹ from zero, the shares of the heat are 23, 33, 17, 9, 6, 6 and 3%, with 3% above 70. By branch, counted from the lowest at each wavevector, the first 6 carry 18, 15, 20, 4, 5 and 3%, and the other 66 together 34%.", "These are the 8 modes with the largest shares of the heat on this mesh of 325 wavevectors, each with its number of equivalent wavevectors, its frequency, speed and lifetime, and their joint share: branch 3 at q = (0, 0, 1/5), ×2, 9 cm⁻¹, 2.1 km/s, 60 ps, 4.2%; branch 3 at q = (1/5, 0, 0), ×2, 10 cm⁻¹, 2.0 km/s, 38 ps, 2.7%; branch 3 at q = (1/5, 0, 1/5), ×4, 14 cm⁻¹, 2.0 km/s, 22 ps, 2.5%; branch 3 at q = (0, 1/13, 0), ×2, 11 cm⁻¹, 2.0 km/s, 29 ps, 2.4%; branch 1 at q = (0, 1/13, 1/5), ×4, 6 cm⁻¹, 0.86 km/s, 88 ps, 2.1%; branch 1 at q = (1/5, 1/13, 1/5), ×8, 8 cm⁻¹, 1.0 km/s, 31 ps, 1.8%; branch 3 at q = (1/5, 1/13, 0), ×4, 14 cm⁻¹, 1.9 km/s, 14 ps, 1.6%; branch 1 at q = (1/5, 0, 1/5), ×4, 7 cm⁻¹, 1.1 km/s, 44 ps, 1.6%. The modes nearest Γ also stand for the longer waves that the mesh misses, so their shares, and those of the lowest frequencies, depend on the mesh. The four-phonon rates are sampled at random, so the lifetime and share of a mode that is scattered mostly that way can be far off.", "It would be 13% higher without four-phonon scattering, the same with one isotope of each element, and the same by relaxation times, which treat every collision as resisting the flow. Tunnelling between modes gives 36% of it, or 0.14 W/(m K), which is left out of the shares of the heat above. Our own correction for the longest sound waves, which phono3py's mesh samples poorly, gives 8% of the conductivity. In grains of 100 nm, whose walls scatter every phonon, it is 0.34 W/(m K), or 89% as much. That includes 0.14 W/(m K) of tunnelling, which was calculated again with the walls' scattering added to the modes' widths. Of the heat in those grains, tunnelling aside, half is carried below 20 cm⁻¹ and nine tenths below 54, and the lowest three branches carry 46%. With tunnelling, the conductivity within such a grain is 0.36 W/(m K) along a, 0.38 along b and 0.26 along c. Tunnelling isn't calculated again for the mean values without four-phonon scattering and with one isotope of each element, but is held at 0.14 W/(m K).", "By the fitted force constants, the lowest optical mode at Γ is 18 cm⁻¹, moving the atoms mostly along b, with 51% of its kinetic energy on I (25% on I1 and 23% on I3) and 48% on Cs (35% on Cs1 and 13% on Cs2); and the lowest mode of the waves that double the cell, at q = (0, 0, 1/2), is 12 cm⁻¹, moving the atoms mostly along b, with 51% of its kinetic energy on I (19% on I1 and 19% on I3), 38% on Cs (23% on Cs1 and 15% on Cs2) and 11% on Ag. Under 40 cm⁻¹ the fit can be off by tens of cm⁻¹, and can hide a weak instability. A mode can be low because its atoms are heavy, so these shares needn't show which atom is held most loosely.", "At 300 K its phonons are strongly damped. Heat then also shifts their frequencies, which is left out, and can change the value by a third or more.", "A separate calculation of its harmonic spectrum, by frozen waves, found no imaginary mode at its own wavevectors.", "The remaining notes are on the crystal's structure and ground state.", "The ground state's band edges weren't searched for again with spin–orbit coupling, so its gap with that may be too wide."]}, "run_times": {"this_property": ["Drawing of randomly displaced supercells: 2 s on 4 vCPUs (AMD EPYC).", "r²SCAN+rVV10 single point, 62 runs: from 8 s (72 atoms, 1 k-point) to 82 s (72 atoms, 2×2×2 k-mesh) on 16 vCPUs, summing to 26 min.", "r²SCAN DFPT permittivity and Born charges with their ground state (24 atoms, 12 k-points, further k-points of its own for the field's response): 6.3 min on 16 vCPUs (Intel Xeon).", "phono3py and FourPhonon, phonon Boltzmann transport with three-phonon scattering and randomly sampled four-phonon processes, after a fit of force constants to given forces (24 atoms, 325 three-phonon q-points): 5.5 min on 16 vCPUs (Intel Xeon).", "Together these used 10 vCPU-hours."]}}